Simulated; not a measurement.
{"material": "amorphous Ga₂Zn₂O₅ on monolayer MoS₂", "family": "amorphous insulators on monolayer channels", "design": {"channel": "MoS2", "host": "Ga", "guest": "Zn", "share": 0.5, "nitrogen": 0}, "what": "one periodic stack of amorphous Ga₂Zn₂O₅ and monolayer MoS₂, with two interfaces", "formula": "Ga32Mo12Zn32H8O84S24", "method": "A stack is periodic, with one perfect trigonal prismatic sheet of 12 formula units between the two faces of a film of the insulator. The film was melted and quenched alone by the learned potential PET-MAD, with every mass set to 25 u, and four hydrogens on each face, which extra anions balance (two H₂O in an oxide). Restraints kept it within 21 Å, the anions apart, and each hydrogen on an anion near its face. That potential, with D3's dispersion, laid the sheet on the film and set the stack's height. Then r²SCAN+rVV10 relaxed its atoms for up to about eight steps at Γ, and r²SCAN at one other k-point lined up the sheet and the film's middle by the potentials at their atoms. The insulator's edges are medians over 6 cells of the glass alone, which PET-MAD quenched and r²SCAN relaxed. They are from PBE0 with 1/ε∞ of exact exchange, in one snapshot of PET-MAD's zero-point and 300 K vibrations. The sheet is cut from the 2H crystal, as r²SCAN+rVV10 relaxes that. Its edges are the free sheet's in HSE06, each moved as spin–orbit coupling moves r²SCAN's. The code is our DFT code, but for the crystal, the spin–orbit shifts and the glass's ε∞, which are VASP's.", "check_against_measurements": {"summary": "This method failed its check, against 20 barriers for holes by photoemission on MoS₂ and WS₂ of one or more layers. A change of insulator was 1.31 eV off (root mean square), where 0.5 was allowed and predicting no change gives 1.28. The values were 1.0 eV off, and the worst, one each of TiO₂ and ZnO, 2.5 eV. Three changes of channel on silica were 0.95 eV off, against 0.57. Six conduction edges by internal photoemission were from 0.4 eV too low to 1.4 eV too high. These figures are from before hydrogen was tethered to the anions in the melt. The channel's gap, which the barrier for electrons subtracts, is unchecked, as are the density, the permittivity and the bonds.", "properties": {}}, "caveats": ["The barriers rest on the dipoles of the film's faces, which the potential and the assumed amount of hydrogen set, and the standard errors leave that out. The potential feels no long-range field, and nothing keeps a film unpolarised. So a stack's barriers are for the film's middle, between faces whose own can differ by 2 eV. An insulator that is grown on a sheet may meet it quite differently, and its screening of the sheet's gap isn't included.", "A stack has a gap if r²SCAN gives it over 0.3 eV at its one k-point. The others are averaged in, and the mean is unsound if they are the majority.", "By our own rule, a cell is partly crystallised if its cations' strongest Bragg peak is over half a perfect crystal's. Glassy ones have 0.15 to 0.4 of it, and some lie between.", "The hybrid's gaps of these glasses can miss those of real films by about 2 eV either way. Silica's is 9.9 eV against a measured 8.9 (Afanas'ev and Stesmans, 2000).", "The quick quench leaves defects in some films, such as molecules of water, or silicon with under four anions."], "against_photoemission": "This very pair wasn't compared. In the check's ZnO on multilayer MoS₂, the barrier for holes is 2.50 eV below one group's measured value. This design may miss by another amount.", "this_stack": {"electron_barrier_ev": 0.051, "hole_barrier_ev": 1.718, "r2scan_gap_at_one_k_point_ev": 1.683}, "mean_of_all_stacks": {"electron_barrier_ev": 0.514, "hole_barrier_ev": 1.256, "percent_with_a_gap": 100.0}, "partly_crystallised": false, "strongest_bragg_peak_of_the_cations": 0.246, "closest_pair_across_without_hydrogen": {"atoms": "S–Zn", "angstrom": 2.75}, "hydrogens_on_no_anion": 0, "oxygens_with_two_or_more_hydrogens": 0, "quench_ps": 15.0, "structure_from_learned_potential": {"lattice_angstrom": [[11.0, 0.0, 0.0], [-5.5, 9.526, 0.0], [0.0, 0.0, 25.831]], "sites_fractional": [["Mo", 0.1794, 0.7223, 0.0635], ["S", 0.8438, 0.3889, 0.0058], ["S", 0.8467, 0.389, 0.1257], ["Mo", 0.3463, 0.0562, 0.0653], ["S", 0.011, 0.7215, 0.0044], ["S", 0.0159, 0.7235, 0.1247], ["Mo", 0.1797, 0.2222, 0.0658], ["S", 0.8475, 0.8907, 0.0044], ["S", 0.8474, 0.8914, 0.1244], ["Mo", 0.3473, 0.5558, 0.0642], ["S", 0.0141, 0.2221, 0.0049], ["S", 0.012, 0.2223, 0.1255], ["Mo", 0.5142, 0.8895, 0.0632], ["S", 0.179, 0.5542, 0.0038], ["S", 0.1794, 0.5563, 0.1234], ["Mo", 0.5122, 0.389, 0.067], ["S", 0.1803, 0.0571, 0.005], ["S", 0.1795, 0.0548, 0.1257], ["Mo", 0.6814, 0.7232, 0.0642], ["S", 0.3474, 0.388, 0.0055], ["S", 0.345, 0.3906, 0.1264], ["Mo", 0.8464, 0.0565, 0.0647], ["S", 0.5144, 0.7216, 0.0035], ["S", 0.5163, 0.7248, 0.1231], ["Mo", 0.6789, 0.2216, 0.0659], ["S", 0.3459, 0.8905, 0.0034], ["S", 0.347, 0.888, 0.1239], ["Mo", 0.8466, 0.5562, 0.0655], ["S", 0.5127, 0.2257, 0.0071], ["S", 0.5126, 0.221, 0.1267], ["Mo", 0.0134, 0.8894, 0.0646], ["S", 0.6784, 0.5537, 0.0058], ["S", 0.6807, 0.5571, 0.1256], ["Mo", 0.0122, 0.3879, 0.0648], ["S", 0.6814, 0.0581, 0.0041], ["S", 0.6785, 0.054, 0.1249], ["O", 0.6889, 0.5343, 0.8016], ["O", 0.1473, 0.2742, 0.6938], ["Zn", 0.697, 0.9578, 0.621], ["Ga", 0.4481, 0.9217, 0.4736], ["Zn", 0.8053, 0.7855, 0.6791], ["O", 0.762, 0.7468, 0.315], ["Ga", 0.9567, 0.4468, 0.2966], ["Ga", 0.5514, 0.5444, 0.7649], ["Ga", 0.1465, 0.0675, 0.8667], ["Ga", 0.3278, 0.4266, 0.6797], ["Ga", 0.9695, 0.483, 0.4963], ["O", 0.8103, 0.1753, 0.4475], ["O", 0.0647, 0.5328, 0.2372], ["Ga", 0.1964, 0.7838, 0.5637], ["O", 0.8574, 0.3777, 0.3638], ["O", 0.8712, 0.9414, 0.6341], ["O", 0.092, 0.3728, 0.8141], ["O", 0.3694, 0.7073, 0.2154], ["O", 0.3948, 0.1856, 0.6188], ["Zn", 0.4124, 0.9326, 0.7158], ["O", 0.7573, 0.7255, 0.8961], ["Ga", 0.1997, 0.1265, 0.4793], ["O", 0.725, 0.1524, 0.8284], ["Zn", 0.0621, 0.219, 0.2793], ["O", 0.5141, 0.1248, 0.9096], ["O", 0.5551, 0.8433, 0.4873], ["O", 0.4014, 0.0914, 0.3207], ["Zn", 0.8496, 0.4628, 0.6785], ["Zn", 0.2302, 0.0345, 0.274], ["Ga", 0.4781, 0.6596, 0.4525], ["O", 0.3707, 0.8328, 0.4097], ["O", 0.4106, 0.5349, 0.8076], ["Zn", 0.7484, 0.1382, 0.7035], ["O", 0.2454, 0.3748, 0.2908], ["O", 0.5862, 0.9583, 0.6817], ["O", 0.0289, 0.6505, 0.5303], ["O", 0.8161, 0.4754, 0.6053], ["Zn", 0.3862, 0.0922, 0.3906], ["O", 0.2103, 0.076, 0.4127], ["O", 0.9177, 0.3431, 0.895], ["O", 0.2602, 0.9655, 0.8481], ["O", 0.8939, 0.434, 0.7836], ["Ga", 0.1991, 0.6253, 0.6675], ["O", 0.3396, 0.9256, 0.5277], ["O", 0.8482, 0.9967, 0.5325], ["O", 0.3412, 0.5975, 0.6931], ["O", 0.0171, 0.6891, 0.4111], ["Ga", 0.7207, 0.5905, 0.2739], ["O", 0.4616, 0.4032, 0.7138], ["O", 0.8284, 0.17, 0.6326], ["Zn", 0.8666, 0.5964, 0.7702], ["Zn", 0.999, 0.1662, 0.6368], ["O", 0.7812, 0.4218, 0.4769], ["Zn", 0.3948, 0.6266, 0.577], ["Ga", 0.8634, 0.5519, 0.374], ["O", 0.6502, 0.7071, 0.7255], ["O", 0.6939, 0.0513, 0.3475], ["Zn", 0.2603, 0.3522, 0.8281], ["O", 0.1231, 0.1258, 0.5951], ["Ga", 0.6873, 0.8075, 0.53], ["O", 0.8514, 0.7267, 0.2247], ["O", 0.4448, 0.7978, 0.3043], ["Zn", 0.178, 0.6673, 0.3986], ["Zn", 0.4471, 0.124, 0.5539], ["Zn", 0.0176, 0.841, 0.4458], ["Zn", 0.3636, 0.6844, 0.8254], ["O", 0.357, 0.0712, 0.7124], ["O", 0.4807, 0.8308, 0.8768], ["O", 0.5843, 0.7761, 0.5897], ["O", 0.0311, 0.4714, 0.6834], ["Ga", 0.3075, 0.2692, 0.5802], ["O", 0.5905, 0.4049, 0.2859], ["Zn", 0.8668, 0.8926, 0.2648], ["O", 0.6251, 0.1589, 0.2396], ["Ga", 0.2074, 0.4275, 0.3525], ["Ga", 0.9117, 0.6563, 0.5839], ["Ga", 0.5372, 0.7548, 0.2533], ["O", 0.5538, 0.5999, 0.2436], ["O", 0.6248, 0.6506, 0.4868], ["Zn", 0.3935, 0.9346, 0.8934], ["Ga", 0.0705, 0.8078, 0.7165], ["Ga", 0.7484, 0.5663, 0.8716], ["O", 0.4572, 0.8405, 0.7721], ["O", 0.0879, 0.8369, 0.6053], ["O", 0.6477, 0.3939, 0.9005], ["O", 0.0425, 0.2426, 0.3712], ["O", 0.9029, 0.9053, 0.4101], ["Zn", 0.5862, 0.9632, 0.8238], ["Zn", 0.5038, 0.2572, 0.6882], ["O", 0.3247, 0.486, 0.4095], ["O", 0.9086, 0.1411, 0.7486], ["O", 0.5138, 0.104, 0.4453], ["Ga", 0.0645, 0.116, 0.7381], ["Zn", 0.3253, 0.0887, 0.7837], ["O", 0.8823, 0.5717, 0.3026], ["O", 0.3426, 0.4343, 0.6078], ["Ga", 0.012, 0.4886, 0.8429], ["Zn", 0.245, 0.7077, 0.2726], ["O", 0.8309, 0.7512, 0.5569], ["Ga", 0.5152, 0.2166, 0.2695], ["Zn", 0.5221, 0.7709, 0.7136], ["O", 0.0943, 0.499, 0.4474], ["O", 0.9939, 0.1059, 0.8756], ["Zn", 0.7114, 0.2442, 0.8975], ["Ga", 0.0955, 0.7777, 0.8491], ["Ga", 0.206, 0.4271, 0.4671], ["Zn", 0.0303, 0.3689, 0.7423], ["O", 0.9031, 0.2484, 0.2833], ["Ga", 0.5281, 0.8774, 0.3645], ["O", 0.6906, 0.2867, 0.7072], ["O", 0.5023, 0.2381, 0.8077], ["Ga", 0.7173, 0.0896, 0.2733], ["O", 0.0235, 0.7815, 0.7847], ["O", 0.0471, 0.0389, 0.2921], ["Zn", 0.4145, 0.3993, 0.2576], ["Zn", 0.9157, 0.1841, 0.8271], ["O", 0.3611, 0.2323, 0.5173], ["O", 0.0365, 0.8858, 0.8931], ["O", 0.3445, 0.5654, 0.5056], ["Ga", 0.6837, 0.2254, 0.4756], ["O", 0.357, 0.2034, 0.2349], ["Zn", 0.7036, 0.5407, 0.4745], ["O", 0.217, 0.7858, 0.6972], ["Ga", 0.4738, 0.2528, 0.8777], ["O", 0.3016, 0.2435, 0.8844], ["O", 0.948, 0.3298, 0.5351], ["Ga", 0.9752, 0.9424, 0.569], ["O", 0.7101, 0.928, 0.2466], ["O", 0.8927, 0.6652, 0.6928], ["O", 0.1733, 0.1435, 0.796], ["O", 0.5777, 0.7524, 0.3927], ["O", 0.0802, 0.9541, 0.5076], ["O", 0.6374, 0.174, 0.5436], ["O", 0.7253, 0.5792, 0.401], ["O", 0.2513, 0.6753, 0.5995], ["Zn", 0.8005, 0.2944, 0.5872], ["O", 0.1122, 0.2378, 0.4838], ["O", 0.1442, 0.5521, 0.3346], ["Zn", 0.6891, 0.2914, 0.7858], ["O", 0.0691, 0.9731, 0.7021], ["O", 0.932, 0.6035, 0.8692], ["O", 0.1676, 0.8345, 0.271], ["Ga", 0.7454, 0.754, 0.3837], ["O", 0.1788, 0.6597, 0.8452], ["Zn", 0.2166, 0.0313, 0.6488], ["Ga", 0.8574, 0.2118, 0.3761], ["Ga", 0.9214, 0.168, 0.5006], ["Zn", 0.0488, 0.0594, 0.3699], ["H", 0.0666, 0.7749, 0.271], ["H", 0.3294, 0.6147, 0.2008], ["H", 0.0169, 0.5682, 0.2161], ["H", 0.8042, 0.7167, 0.1923], ["H", 0.6718, 0.7301, 0.8951], ["H", 0.9602, 0.3785, 0.9284], ["H", 0.9339, 0.8468, 0.8959], ["H", 0.9659, 0.1047, 0.911]]}, "structure_after_r2scan": {"lattice_angstrom": [[11.0, 0.0, 0.0], [-5.5, 9.526, 0.0], [0.0, 0.0, 25.831]], "sites_fractional": [["Mo", 0.186, 0.7458, 0.0619], ["S", 0.8507, 0.4134, 0.0033], ["S", 0.8526, 0.4131, 0.1241], ["Mo", 0.3525, 0.0798, 0.0634], ["S", 0.0181, 0.745, 0.0023], ["S", 0.022, 0.7473, 0.123], ["Mo", 0.1864, 0.2466, 0.0633], ["S", 0.8545, 0.9147, 0.0016], ["S", 0.8536, 0.9143, 0.1226], ["Mo", 0.3537, 0.5803, 0.0623], ["S", 0.0208, 0.2472, 0.0026], ["S", 0.0185, 0.2462, 0.1235], ["Mo", 0.5202, 0.9133, 0.0612], ["S", 0.1857, 0.5784, 0.0015], ["S", 0.1857, 0.5797, 0.1219], ["Mo", 0.5182, 0.4128, 0.0647], ["S", 0.187, 0.0807, 0.0025], ["S", 0.1855, 0.079, 0.1239], ["Mo", 0.6874, 0.7472, 0.0617], ["S", 0.3537, 0.4126, 0.0028], ["S", 0.3511, 0.4139, 0.1245], ["Mo", 0.8528, 0.0804, 0.0624], ["S", 0.5202, 0.7456, 0.001], ["S", 0.5231, 0.7488, 0.1214], ["Mo", 0.6847, 0.2465, 0.0636], ["S", 0.3513, 0.913, 0.0014], ["S", 0.3537, 0.9116, 0.1226], ["Mo", 0.8529, 0.5799, 0.0633], ["S", 0.5177, 0.2488, 0.0047], ["S", 0.5183, 0.2449, 0.125], ["Mo", 0.0204, 0.9134, 0.0624], ["S", 0.6844, 0.5769, 0.0032], ["S", 0.6863, 0.581, 0.1232], ["Mo", 0.0187, 0.4129, 0.0628], ["S", 0.6877, 0.083, 0.0016], ["S", 0.6851, 0.0782, 0.1229], ["O", 0.6886, 0.5235, 0.8014], ["O", 0.1463, 0.267, 0.6946], ["Zn", 0.6951, 0.9522, 0.6218], ["Ga", 0.4461, 0.9162, 0.4742], ["Zn", 0.8062, 0.7812, 0.6806], ["O", 0.7583, 0.7432, 0.3148], ["Ga", 0.9568, 0.4438, 0.2966], ["Ga", 0.5519, 0.538, 0.7656], ["Ga", 0.1436, 0.0635, 0.8671], ["Ga", 0.3261, 0.42, 0.6806], ["Ga", 0.9684, 0.4782, 0.4967], ["O", 0.8084, 0.1696, 0.4481], ["O", 0.0675, 0.5294, 0.2376], ["Ga", 0.1942, 0.7778, 0.5647], ["O", 0.8573, 0.3742, 0.3643], ["O", 0.8699, 0.9365, 0.6353], ["O", 0.0932, 0.3678, 0.8158], ["O", 0.3707, 0.7063, 0.2146], ["O", 0.3928, 0.1795, 0.6192], ["Zn", 0.4107, 0.9256, 0.7161], ["O", 0.7543, 0.723, 0.8922], ["Ga", 0.1966, 0.1191, 0.4799], ["O", 0.7199, 0.1484, 0.8287], ["Zn", 0.0617, 0.2164, 0.2808], ["O", 0.5118, 0.1212, 0.9118], ["O", 0.5509, 0.8354, 0.4881], ["O", 0.3977, 0.0894, 0.3214], ["Zn", 0.8483, 0.456, 0.6792], ["Zn", 0.228, 0.031, 0.2744], ["Ga", 0.4768, 0.6525, 0.4532], ["O", 0.3696, 0.8325, 0.4093], ["O", 0.4125, 0.5313, 0.8085], ["Zn", 0.7465, 0.1323, 0.7047], ["O", 0.2458, 0.3726, 0.2914], ["O", 0.5852, 0.9517, 0.6831], ["O", 0.0266, 0.6441, 0.5316], ["O", 0.8142, 0.4695, 0.6064], ["Zn", 0.3823, 0.0784, 0.3914], ["O", 0.2042, 0.0617, 0.4138], ["O", 0.9144, 0.3345, 0.8949], ["O", 0.2599, 0.9615, 0.8494], ["O", 0.8947, 0.4284, 0.7851], ["Ga", 0.1977, 0.6178, 0.6682], ["O", 0.337, 0.9188, 0.5284], ["O", 0.8454, 0.9913, 0.5334], ["O", 0.3404, 0.5913, 0.694], ["O", 0.0159, 0.6843, 0.4114], ["Ga", 0.7199, 0.5878, 0.2737], ["O", 0.461, 0.3977, 0.7145], ["O", 0.8265, 0.1644, 0.6337], ["Zn", 0.869, 0.5921, 0.7711], ["Zn", 0.997, 0.16, 0.6382], ["O", 0.7802, 0.4166, 0.4775], ["Zn", 0.3936, 0.6205, 0.5779], ["Ga", 0.8631, 0.5482, 0.3737], ["O", 0.6514, 0.7025, 0.7273], ["O", 0.6928, 0.0482, 0.3478], ["Zn", 0.2617, 0.3486, 0.8288], ["O", 0.1209, 0.1206, 0.5957], ["Ga", 0.6856, 0.802, 0.5306], ["O", 0.8515, 0.7252, 0.2247], ["O", 0.4446, 0.7933, 0.3044], ["Zn", 0.1775, 0.664, 0.3987], ["Zn", 0.4451, 0.1188, 0.5536], ["Zn", 0.0201, 0.84, 0.4447], ["Zn", 0.3635, 0.6794, 0.8268], ["O", 0.3545, 0.0639, 0.7131], ["O", 0.4794, 0.8275, 0.8782], ["O", 0.583, 0.7707, 0.5903], ["O", 0.0297, 0.464, 0.6843], ["Ga", 0.3055, 0.2636, 0.5809], ["O", 0.5903, 0.4027, 0.2859], ["Zn", 0.8663, 0.8902, 0.265], ["O", 0.6207, 0.1539, 0.2405], ["Ga", 0.2068, 0.4242, 0.353], ["Ga", 0.9092, 0.6503, 0.5847], ["Ga", 0.5381, 0.753, 0.2527], ["O", 0.5537, 0.5974, 0.2421], ["O", 0.6264, 0.6473, 0.4866], ["Zn", 0.3912, 0.9301, 0.896], ["Ga", 0.0711, 0.8033, 0.7168], ["Ga", 0.748, 0.5616, 0.8716], ["O", 0.4554, 0.8346, 0.7731], ["O", 0.0861, 0.8305, 0.6068], ["O", 0.6474, 0.3898, 0.9008], ["O", 0.0411, 0.2384, 0.3712], ["O", 0.9006, 0.9004, 0.4102], ["Zn", 0.5819, 0.96, 0.8246], ["Zn", 0.5013, 0.2502, 0.6887], ["O", 0.3239, 0.4818, 0.4101], ["O", 0.907, 0.1372, 0.7497], ["O", 0.5113, 0.0992, 0.4472], ["Ga", 0.0621, 0.1101, 0.7393], ["Zn", 0.3238, 0.0822, 0.7846], ["O", 0.8814, 0.5679, 0.3022], ["O", 0.3419, 0.4286, 0.6089], ["Ga", 0.0126, 0.4841, 0.8448], ["Zn", 0.2459, 0.7052, 0.2725], ["O", 0.8283, 0.7458, 0.5587], ["Ga", 0.5124, 0.2138, 0.2702], ["Zn", 0.5216, 0.7645, 0.7153], ["O", 0.096, 0.4969, 0.4487], ["O", 0.9872, 0.0973, 0.8762], ["Zn", 0.7092, 0.2387, 0.8991], ["Ga", 0.0966, 0.7739, 0.8499], ["Ga", 0.2047, 0.4214, 0.4678], ["Zn", 0.0285, 0.3639, 0.7442], ["O", 0.902, 0.2459, 0.2828], ["Ga", 0.5276, 0.8731, 0.3645], ["O", 0.6886, 0.2812, 0.7085], ["O", 0.4985, 0.2328, 0.8091], ["Ga", 0.7169, 0.0877, 0.2735], ["O", 0.0261, 0.777, 0.7853], ["O", 0.0463, 0.0358, 0.2923], ["Zn", 0.4143, 0.3978, 0.2578], ["Zn", 0.9116, 0.1812, 0.8286], ["O", 0.3578, 0.2258, 0.5178], ["O", 0.0346, 0.8813, 0.8934], ["O", 0.3451, 0.5557, 0.5068], ["Ga", 0.6825, 0.2202, 0.4767], ["O", 0.3552, 0.2009, 0.2351], ["Zn", 0.705, 0.537, 0.4741], ["O", 0.216, 0.7782, 0.698], ["Ga", 0.4714, 0.248, 0.8791], ["O", 0.2989, 0.2392, 0.8853], ["O", 0.9466, 0.3241, 0.5354], ["Ga", 0.9728, 0.9369, 0.5697], ["O", 0.7102, 0.9268, 0.2464], ["O", 0.8922, 0.659, 0.6942], ["O", 0.1719, 0.1382, 0.7969], ["O", 0.5754, 0.7475, 0.3933], ["O", 0.0768, 0.9478, 0.5085], ["O", 0.6363, 0.1685, 0.5446], ["O", 0.7242, 0.5746, 0.4007], ["O", 0.2491, 0.6684, 0.6002], ["Zn", 0.8, 0.2892, 0.5881], ["O", 0.1098, 0.231, 0.4835], ["O", 0.1434, 0.5484, 0.3352], ["Zn", 0.6863, 0.2909, 0.7868], ["O", 0.0668, 0.9671, 0.7032], ["O", 0.9315, 0.5993, 0.8699], ["O", 0.1674, 0.831, 0.2718], ["Ga", 0.7431, 0.7493, 0.3837], ["O", 0.1789, 0.6551, 0.8466], ["Zn", 0.2143, 0.0265, 0.6494], ["Ga", 0.8559, 0.2081, 0.3769], ["Ga", 0.9199, 0.1621, 0.501], ["Zn", 0.0467, 0.0543, 0.3701], ["H", 0.0664, 0.7707, 0.2703], ["H", 0.3306, 0.6125, 0.2008], ["H", 0.02, 0.5621, 0.215], ["H", 0.8037, 0.715, 0.1923], ["H", 0.6675, 0.7248, 0.8917], ["H", 0.9689, 0.3313, 0.9238], ["H", 0.9318, 0.8405, 0.8954], ["H", 0.9251, 0.04, 0.9035]]}, "definitions": "The barrier for holes is the channel's valence edge less the insulator's, and that for electrons is the insulator's conduction edge less the channel's. By our own rule, the glass's valence edge passes over one filled level for every 20 anions, which in oxides usually puts it 0.2 to 0.7 eV under the highest, and with nitrogen can put it further. Its conduction edge passes over up to as many empty levels that are spread over fewer than ten atoms.", "run_times": ["r²SCAN and HSE06 on the channel in our DFT code, 2 runs (3 to 12 atoms): 8 to 30 s each on 16 vCPUs (AMD EPYC, Intel Xeon).", "melt, quench and vibrations of the glass with PET-MAD, 6 runs (135 atoms): 3,164 to 4,138 s each on 4 vCPUs (AMD EPYC).", "r²SCAN relaxation of the glass in our DFT code, 6 runs (135 atoms): 243 to 547 s each on 16 vCPUs (AMD EPYC, Intel Xeon).", "levels of the glass in our DFT code, once with HSE06 and twice with dielectric-dependent PBE0, 6 runs (135 atoms): 527 to 1,126 s each on 16 vCPUs (AMD EPYC, Intel Xeon).", "melt and quench of the film with PET-MAD, 16 runs (156 atoms): 2,494 to 3,147 s each on 4 vCPUs (AMD EPYC, Intel Xeon).", "relaxation of the sheet on the film with PET-MAD and D3, 16 runs (192 atoms): 494 to 1,355 s each on 4 vCPUs (AMD EPYC, Intel Xeon).", "r²SCAN+rVV10 relaxation of the stack in our DFT code, 16 runs (192 atoms): 72 to 145 s each on 16 vCPUs (AMD EPYC, Intel Xeon)."]}